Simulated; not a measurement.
{"fragment": "Pt(CH3)3Cp", "formula": "PtC8H14", "covered_by": "H*, 4 in the cell, or 2.5 a nm²", "abbreviations": {"Cp": "cyclopentadienyl, C5H5"}, "face": "PtSi(011)", "about": "Part of a network of reactions for the thermal atomic layer deposition of PtSi on itself. The slab was cut from the crystal at rev-vdW-DF2's lattice (a = 5.657, b = 3.626, c = 5.967 Å), and is 8.2 Å thick, with its lowest 50% of atoms held and Si outermost. In rev-vdW-DF2 it had the lowest surface energy of 37 endings of 9 low-index faces that aren't polar, each in its smallest cell, at chemical potentials midway between those of the film's equilibria with its two neighbouring solids. In rev-vdW-DF2's tests of this slab with Cl, CO and an adatom, a finer k-mesh than the energies' moved an energy of adsorption by up to 0.02 eV (1.4%), and more held layers by 0.11 eV (9.7%), where the percentages are of those energies' mean size.", "method": "Plane-wave PAW DFT in our DFT code. rev-vdW-DF2 made the structures and vibrations, from starts that learned potentials proposed, and r²SCAN+rVV10, optB88-vdW and RPBE are single points on those structures. optB88-vdW is close kin to rev-vdW-DF2, so their agreement shows little. RPBE has no dispersion, so it binds large fragments too weakly, to the slab and to each other. A star marks what is adsorbed. Energies are electronic, with no zero-point energy unless they say so. PET-MAD ran with D3 dispersion. The slab is Pt48Si48, with its lowest 48 atoms held, in a cell of 1.58 nm² by 27.5 Å, with a dipole correction. Its k-mesh is 2×2 shifted for structures and 2×2 shifted for energies, which are extrapolated from a Gaussian smearing of 0.2 eV. Each energy had a search for lower electronic states. rev-vdW-DF2's also tested for a magnet, and the other methods have spin only where it found one. In a bond or a structure the slab's atoms are marked (s) and the layer's (l), and z is from the slab's highest atom under the layer alone. Atoms count as bonded within 1.22 times the sum of their covalent radii plus 0.1 Å, and hollows of different stacking aren't told apart. Wavenumbers are with the slab held still, so by the reduced mass the stretch of a bond to one of its atoms is too low, by up to about half where that atom is much the lighter. The layer is held still too, so the stretch of a heavy atom's bond to one of its light atoms can be several times too low. The layer's copies are spectators, and whatever the equation names is added to them. Every structure has that same count, which stay whole on the slab but are arranged anew, and its energy is taken against the layer alone, as its own search arranged it, which needn't be the lowest way. What is added can squeeze the spectators into the rest of a small cell, which can cost more than on a wide face at this coverage. Only a metal atom that is added, bare or in a complex, may bond to spectators, and not if one of its ligands is their like. Any other bond to one counts as another species, and so as another step. Whether such a layer would form, or last at a process's temperature, isn't tested here.", "the_layer_alone_in_rev-vdW-DF2": {"copies_by_their_bonds": {"H to 1 Si": 4}}, "known_errors": ["Against 9 binding energies of H, O and small molecules on Ru, Rh and Ir, derived from measurements, the mean absolute error was 0.33 eV (29% of the mean size) in rev-vdW-DF2, 0.49 (43%) in r²SCAN+rVV10, 0.33 (29%) in optB88-vdW and 0.29 (25%) in RPBE. In rev-vdW-DF2, all of them were too strong. RPBE's error is mostly that of NH₃ and two alkanes, which it binds too weakly or not at all. In rev-vdW-DF2, 7 differences between them of over 0.2 eV (0.61 on average) were 25% off, and 100% had the right sign. So rev-vdW-DF2 missed our pass mark (0.2 eV and 25%, with differences under 50% off and 85% right in sign). Trends between faces are barely tested. No measured case had a halogen, a precursor or a large ligand, or was on Mo or a compound.", "In all 26 whole reactions that were checked against tabulated enthalpies (of metal halides, carbonyls and RuO₄), all four methods put the way from the gaseous precursor to the film too far uphill, by a mean 1.6 to 1.9 eV a molecule (47% to 57% of the mean size). Their spread doesn't show this error, and how it's shared among the steps is unknown.", "That check is of clean faces. Among spectators only two values were checked, water's binding among O on Ru and CO's barrier to burning among O on Rh (with 0.44 of a layer, against the measured 0.5), and the mean absolute error was 0.18 eV (20% of the mean size) in rev-vdW-DF2, 0.33 (37%) in r²SCAN+rVV10, 0.18 (21%) in optB88-vdW and 0.27 (30%) in RPBE. These are too few for a pass.", "A lower arrangement may exist. A fragment that is no step's reactant has seldom had such a start.", "Of 161 random states and tops on covered faces, a search twice as long from another seed found one lower by over 0.1 eV for 29 (18%), by 1.12 eV at most, and only a higher one for 25. It found one for 1 of the 2 that had none.", "In 14 random cases with no spin in the narrower cells, VASP's r²SCAN+rVV10 gave the saddles' heights over their two ends within 0.008 eV of this program's on average (1.0% of their mean size), and 0.04 eV at worst."], "search": "The learned potential PET-MAD relaxed 56 starts, and then 72 changes to the lowest. The starts brought the free molecule down onto the layer or into a hole in it, or took its poses from the clean face, so a lower form may lie behind a barrier. Some were set aside, as it broke up (2 starts). Another learned potential relaxed the lowest again. DFT relaxed 6 of the proposed structures.", "reaction": "Pt(CH3)3Cp(g) → Pt(CH3)3(Cp)*", "its_energy_eV": {"covered": {"rev-vdW-DF2": -0.81, "r²SCAN+rVV10": -1.02, "optB88-vdW": -0.89, "RPBE": 0.19, "range": "1.21 eV, 166% of their mean size (0.21 eV without RPBE)", "signs": "differ, but only by RPBE's"}, "clean": {"rev-vdW-DF2": -0.83, "r²SCAN+rVV10": -1.06, "optB88-vdW": -0.91, "RPBE": 0.12}}, "rise_from_the_clean_face_eV": {"rev-vdW-DF2": 0.02, "r²SCAN+rVV10": 0.04, "optB88-vdW": 0.02, "RPBE": 0.07, "range": "0.05 eV, of values near zero (0.02 eV without RPBE)", "signs": "too near zero to tell"}, "entrance": "PET-MAD pressed the molecule through the layer onto the slab and lifted it off in several ways, and DFT relaxed only the highest point of the lowest one or two, with the height of its centre held and springs that keep its bonds from stretching far, which can raise it. A point whose layer then moved by over 0.8 Å is passed over, so the easiest way in may be lower. It lay 3.7 Å from the slab, and at -0.30 eV against the free molecule in rev-vdW-DF2. So no clear barrier over the gas was seen, but the potential may hide one further in.", "in_rev-vdW-DF2": {"bonded": "C to 1 Si", "bonded_on_the_clean_face": "C to 1 Si", "bonds_to_the_slab_Å": {"C22–Si(s)": [2.15]}, "own_bonds_Å": {"Pt1–C2": 2.06, "Pt1–C6": 2.07, "Pt1–C10": 2.06, "Pt1–C14": 2.34, "Pt1–C16": 2.35, "C14–C16": 1.4, "Pt1–C18": 2.37, "C16–C18": 1.45, "Pt1–C20": 2.35, "C18–C20": 1.4, "C14–C22": 1.48, "C20–C22": 1.47}, "bader_charge_e": 0.08, "bader_charges_e": {"Pt1": 0.48, "C2": -0.08, "C6": -0.04, "C10": -0.09, "C14": -0.09, "C16": -0.07, "C18": -0.07, "C20": -0.09, "C22": -0.38}, "work_function_eV": {"the_layer_alone": 4.96, "with_it": 3.94}, "wavenumbers_cm-1": "22 25 37 54 56 73 80 103 118 125 154 166 212 222 248 254 265 293 501 537 540 549 552 786 792 800 803 812 822 833 855 859 861 883 896 897 965 972 1026 1051 1081 1210 1213 1228 1253 1267 1349 1374 1401 1403 1409 1416 1426 1428 1435 2937 2938 2956 3019 3022 3032 3036 3042 3053 3064 3125 3133 3142 3150", "to_the_nearest_spectators_Å": ["H21–H(l) 2.51", "H17–H(l) 2.56", "H23–H(l) 2.66"], "structure_Å": "Pt1 0.00 0.00 4.33; C2 0.19 1.89 5.13; H3 -0.69 2.49 4.85; H4 0.29 1.88 6.22; H5 1.09 2.33 4.68; C6 -1.52 -0.22 5.72; H7 -2.37 0.38 5.37; H8 -1.19 0.11 6.71; H9 -1.77 -1.29 5.74; C10 1.24 -0.67 5.83; H11 1.13 -0.10 6.76; H12 1.04 -1.73 6.03; H13 2.28 -0.56 5.47; C14 -0.23 0.62 2.09; H15 -0.31 1.66 1.78; C16 -1.30 -0.24 2.39; H17 -2.36 0.02 2.36; C18 -0.76 -1.54 2.71; H19 -1.34 -2.42 2.97; C20 0.64 -1.48 2.61; H21 1.33 -2.30 2.77; C22 1.01 -0.18 2.03; H23 1.99 0.28 2.20; Si(s) 1.26 -0.55 -0.08; H(l) 0.37 -4.17 1.41; H(l) -4.44 -1.14 1.43; H(l) 4.00 1.83 1.43"}, "run_times": ["a search for a fragment's layers with the learned potential PET-MAD (133 atoms): 5,691 s on 16 vCPUs (AMD EPYC).", "anneals by molecular dynamics, and relaxations with a learned potential, and not DFT (100 atoms): 104 s on one shared H100.", "relaxations with a learned potential, and not DFT, 2 runs (100 to 123 atoms): 1 to 3 s each on one shared H100.", "rev-vdW-DF2 relaxation of a slab in our DFT code, 10 runs (100 to 123 atoms): 81 to 723 s each on 16 vCPUs (AMD EPYC, Intel Xeon).", "rev-vdW-DF2 single point on a slab in our DFT code, with a search for lower electronic states, 7 runs (100 to 123 atoms): 60 to 984 s each on 16 vCPUs (AMD EPYC, Intel Xeon).", "a search for a fragment's poses with the learned potential PET-MAD (119 atoms): 1,479 s on 16 vCPUs (Intel Xeon).", "a search for a fragment's poses among spectators with the learned potential PET-MAD (123 atoms): 1,316 s on 16 vCPUs (Intel Xeon).", "r²SCAN+rVV10 single point on a slab in our DFT code, with a search for lower electronic states, 4 runs (100 to 123 atoms): 179 to 601 s each on 16 vCPUs (AMD EPYC, Intel Xeon).", "optB88-vdW single point on a slab in our DFT code, with a search for lower electronic states, 4 runs (100 to 123 atoms): 57 to 122 s each on 16 vCPUs (AMD EPYC, Intel Xeon).", "RPBE single point on a slab in our DFT code, with a search for lower electronic states, 4 runs (100 to 123 atoms): 44 to 81 s each on 16 vCPUs (AMD EPYC, Intel Xeon).", "rev-vdW-DF2 force constants of an adsorbate by finite differences in our DFT code, 4 runs (123 atoms): 768 to 1,340 s each on 16 vCPUs (AMD EPYC, Intel Xeon).", "rev-vdW-DF2 relaxation with a molecule's height held in our DFT code, with the learned potential PET-MAD choosing the steps, 2 runs (123 atoms): 241 to 328 s each on 16 vCPUs (AMD EPYC)."]}